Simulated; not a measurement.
{"formula": "CaMg2Au4", "space_group": "I4/mmm", "property": "Bader charges", "method": {"name": "r²SCAN, with Bader's analysis of the density", "program": "our DFT code", "known_error": "In our tests on over 100 crystals, our DFT code's and VASP's mean charges of an element differed by 0.01 e in the median, and by about 0.3 e at most, in perchlorates, where our DFT code's match a calculation with all the electrons."}, "notes": ["A Bader charge is not an oxidation state: in a salt it's usually smaller, and in an alloy it also counts how the atoms share the space.", "Our own script averages the atoms' charges, and gives any maximum of the density on a bond between two like atoms of a non-metal or metalloid to those atoms.", "Electrons between the atoms, as in an electride, count as an atom's unless the density has a maximum there.", "The values leave out spin–orbit coupling."], "values": {"mean_charges_e": {"Ca": 1.47, "Mg": 1.58, "Au": -1.16}, "mean_basin_volumes_Å3": {"Ca": 13.3, "Mg": 6.0, "Au": 27.9}}, "structure": {"cell": {"a": 7.003, "c": 5.591}, "sites": [["Ca", "2a", 0, 0, 0], ["Mg", "4d", 0, 0.5, 0.25], ["Au", "8h", 0.2997, 0.2997, 0]], "relaxed_in": "r²SCAN", "starting_structure": "a calculated one from the Alexandria database"}, "ground_state": {"method": "r²SCAN", "program": "our DFT code", "energy_above_hull_meV_per_atom": 5, "magnetic_order": "none"}, "run_times": {"this_property": ["Our DFT code, r²SCAN single point with Bader charges (7 atoms, 9×9×9 k-mesh): 14 s on 4 vCPUs (AMD EPYC)."]}}